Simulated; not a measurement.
{"formula": "Ta2O5", "space_group": "Cmcm", "property": "lattice thermal conductivity", "of": {"temperature_K": 300}, "method": {"name": "the phonons' Boltzmann equation with three-phonon, four-phonon and isotope scattering, and wave-like tunnelling between branches, on forces from r²SCAN", "program": "The DFT code, phono3py 4.13 and FourPhonon 1.3, with our own scripts for the force constants", "known_error": "In our test of r²SCAN near 300 K on 44 crystals that are bonded in three dimensions, it lay typically 13% above single crystals' measured values and 50% above polycrystals', and one in ten was off by a factor of 2."}, "notes": ["The conductivity is a mean over directions, for the perfect lattice as it is at 0 K, whether or not that survives to this temperature.", "The force constants were fitted to the forces in 100 randomly displaced supercells, with Born charges found by perturbation theory with r²SCAN.", "The strongest bonds set the cubic forces' share, which says little of a loosely held atom.", "The carriers' medians are weighted by the heat that each mode carries, and that of the free path needn't be the product of the other two. These medians follow whichever modes still carry the heat, so more scattering can raise them.", "The carriers' speed along a direction is only its part that way, and the figures that name no direction are of the mean.", "Branches are counted from the lowest at each wavevector.", "The phonons' mesh has 550 wavevectors, and a listed mode's share of the heat is that of all its equivalent wavevectors together. The modes nearest Γ also stand for the longer waves that the mesh misses, so their shares, and those of the lowest frequencies, depend on the mesh.", "Tunnelling between branches is in the conductivity, and is left out of the shares of the heat and of the medians.", "Wavevectors q are in the reciprocal axes of the conventional cell.", "The values leave out spin–orbit coupling.", "The remaining notes are on the crystal's structure and ground state.", "In a wide-gap oxide of Ti, V, Nb, Ta, Mo or W, the gap in r²SCAN is typically 0 to 15% below the measured edge of absorption, by our tests."], "caution": "The crystal's structure or ground state is in some doubt; see the notes after the results.", "values": {"conductivity_W_per_m_K": 7.1, "conductivity_by_axis_W_per_m_K": {"a": 12, "b": 4.7, "c": 4.5}, "isotopically_pure_conductivity_W_per_m_K": 7.1, "conductivity_in_100_nm_grains_W_per_m_K": 4.8, "conductivity_by_axis_within_one_100_nm_grain_W_per_m_K": {"a": 8.7, "b": 2.8, "c": 3.0}, "frequency_below_which_heat_is_carried_in_100_nm_grains_cm-1": {"50%": 72, "90%": 333}, "percent_of_heat_by_the_lowest_three_branches_in_100_nm_grains": 41, "lattice_thermal_diffusivity_mm2_per_s": 3.3, "isochoric_heat_capacity_MJ_per_m3_K": 2.17, "heat_carriers": {"median_free_path_nm": 36, "median_speed_km_per_s": 2.6, "median_lifetime_ps": 12, "percent_of_heat_capacity_that_carries_half_the_heat": 1.7}, "heat_carriers_along_the_best_direction": {"median_speed_km_per_s": 2.5, "median_lifetime_ps": 10, "percent_of_heat_capacity_that_carries_half_the_heat": 1.5}, "heat_carriers_along_the_worst_direction": {"median_speed_km_per_s": 1.8, "median_lifetime_ps": 14, "percent_of_heat_capacity_that_carries_half_the_heat": 0.58}, "frequency_below_which_heat_is_carried_cm-1": {"50%": 59, "90%": 271}, "percent_of_heat_by_frequency_cm-1": {"0 to 50": 39, "50 to 100": 35, "100 to 150": 8, "150 to 200": 4, "200 to 250": 3, "250 to 300": 2, "300 to 350": 2, "350 to 400": 2, "over 400": 5}, "percent_of_heat_by_branch": {"1": 16, "2": 23, "3": 14, "4": 10, "5": 14, "6": 2, "7 to 42": 22}, "modes_that_carry_the_most_heat": [{"branch": 2, "at": "q = (1/11, 0, 0)", "equivalent_wavevectors": 2, "frequency_cm-1": 22, "speed_km_per_s": 2.8, "lifetime_ps": 160, "percent_of_heat": 3.2}, {"branch": 3, "at": "q = (0, 0, 1/5)", "equivalent_wavevectors": 2, "frequency_cm-1": 29, "speed_km_per_s": 4.3, "lifetime_ps": 77, "percent_of_heat": 2.8}, {"branch": 5, "at": "q = (1/11, 1/5, 1/5)", "equivalent_wavevectors": 8, "frequency_cm-1": 64, "speed_km_per_s": 5.6, "lifetime_ps": 11, "percent_of_heat": 2.4}, {"branch": 2, "at": "q = (0, 1/5, 0)", "equivalent_wavevectors": 2, "frequency_cm-1": 18, "speed_km_per_s": 2.7, "lifetime_ps": 160, "percent_of_heat": 2.3}, {"branch": 3, "at": "q = (0, 1/5, 0)", "equivalent_wavevectors": 2, "frequency_cm-1": 29, "speed_km_per_s": 4.2, "lifetime_ps": 62, "percent_of_heat": 2.2}, {"branch": 4, "at": "q = (1/11, 1/5, 0)", "equivalent_wavevectors": 4, "frequency_cm-1": 61, "speed_km_per_s": 6.0, "lifetime_ps": 14, "percent_of_heat": 1.9}, {"branch": 1, "at": "q = (1/11, 0, 1/5)", "equivalent_wavevectors": 4, "frequency_cm-1": 25, "speed_km_per_s": 2.6, "lifetime_ps": 72, "percent_of_heat": 1.9}, {"branch": 2, "at": "q = (1/11, 1/5, 0)", "equivalent_wavevectors": 4, "frequency_cm-1": 27, "speed_km_per_s": 2.6, "lifetime_ps": 57, "percent_of_heat": 1.5}], "heat_capacity_weighted_anharmonic_linewidth_percent_of_frequency": 2.4, "cubic_forces_at_classical_thermal_displacements_percent_of_harmonic": 14, "four_phonon_percent_of_heat_carrying_phonons_scattering": 15, "tunnelling_percent_of_conductivity": 4}, "measured": ["Measured on Ta2O5 (phase not stated): thermal conductivity 0.12 W/(m K) (cross-plane, 0.5-2.0 um sputtered film on silicon).", "Measured on Ta2O5 (phase not stated): thermal conductivity 0.2 W/(m K) (thin film coating, photothermal displacement)."], "structure": {"cell": {"a": 3.805, "b": 10.021, "c": 10.308}, "sites": [["Ta", "8f", 0, 0.1319, 0.0731], ["O", "4c", 0, 0.1904, 0.25], ["O", "8f", 0, 0.0465, 0.6108], ["O", "8f", 0, 0.3206, 0.5438]], "relaxed_in": "r²SCAN", "starting_structure": "a calculated one from the Alexandria database"}, "ground_state": {"method": "r²SCAN", "program": "dft", "energy_above_hull_meV_per_atom": 79, "magnetic_order": "none"}, "notes_on_the_results": {"notes": ["The conductivity would be 23% higher without four-phonon scattering, and 2% lower in the relaxation-time approximation.", "Our own correction for the longest sound waves, which phono3py's mesh samples poorly, gives 12% of the conductivity.", "The grains' walls are taken to scatter every phonon. The conductivity in grains includes 0.31 W/(m K) of tunnelling, which was calculated again with the walls' scattering added to the modes' widths. The values by axis within one grain include tunnelling.", "Tunnelling isn't calculated again for the mean values without four-phonon scattering and with one isotope of each element, but is held at 0.31 W/(m K).", "By the fitted force constants, the lowest optical mode at Γ is 40 cm⁻¹, moving the atoms mostly along b, with 86% of its kinetic energy on Ta and 14% on O; and the lowest mode of the waves that double the cell, at q = (0, 0, 1/2), is 26 cm⁻¹, moving the atoms mostly along a, with 82% of its kinetic energy on Ta and 18% on O. Under 40 cm⁻¹ the fit can be off by tens of cm⁻¹, and can hide a weak instability. A mode can be low because its atoms are heavy, so these shares needn't show which atom is held most loosely.", "A separate calculation of its harmonic spectrum, by frozen waves, found no imaginary mode at its own wavevectors.", "The remaining notes are on the crystal's structure and ground state.", "The crystal lies 79 meV per atom above another structure of this formula, one built by analogy with a form of Nb₂O₅, in space group C2/c.", "Another structure of this formula, one from the Materials Project in space group C2/m, lies 65 meV per atom below the crystal."]}, "run_times": {"this_property": ["Drawing of randomly displaced supercells: 2 s on 4 vCPUs (Intel Xeon).", "r²SCAN single point, 92 runs: from 6 s (56 atoms, 8 k-points) to 16 s (70 atoms, 8 k-points) on 16 vCPUs, summing to 16 min.", "r²SCAN single point, 12 runs: from 16 s (42 atoms, 8 k-points) to 22 s (56 atoms, 6 k-points) on 4 vCPUs (AMD EPYC), summing to 3.8 min.", "r²SCAN DFPT permittivity and Born charges with their ground state (14 atoms, 48 k-points, further k-points of its own for the field's response): 16 s on 16 vCPUs (AMD EPYC).", "phono3py and FourPhonon, phonon Boltzmann transport with three-phonon scattering and randomly sampled four-phonon processes, after a fit of force constants to given forces (14 atoms, 550 three-phonon q-points): 2.5 min on 16 vCPUs (AMD EPYC).", "Together these used 5.3 vCPU-hours."]}}